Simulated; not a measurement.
{"formula": "MgZrCu", "space_group": "P-62m", "property": "optical response and colour of a metal", "method": {"name": "r²SCAN", "program": "dft", "known_error": "In our tests on 21 metals, its reflectance near 633 nm missed the measured one by 4 percentage points in the median, but by 19 to 28 in copper, TiN and AuAl₂, and in an earlier test by 38 in VN."}, "notes": ["The spectrum is that of independent particles, without local fields or spin–orbit coupling. The free electrons' damping isn't calculated, but taken as 0.1 eV. The transitions between bands are smeared by 0.1 eV, and their lifetimes, which would smooth peaks and dips, are left out.", "A reflectance is a flat surface's at normal incidence, and the colour is that of its mirror reflection in daylight. They and ε are means over polarisations. The film is free-standing and has that mean ε, and the sunlight is AM1.5G. The sphere is far smaller than the wavelength, and a value for a range is a mean over photon energy.", "r²SCAN puts the filled d bands of Cu too high, so any transitions from them begin too low, in a true metal by some tenths of an eV. These are the figures of the magnetic order that is given, and can change much with that order. The plasma energy and colour can be far off if the moments are false.", "The lowest plasmon is taken as the first energy at which ε₁ rises through zero with an ε₂ under 2, or under 5 if that zero is sharp. The strongest peak of energy loss can lie far higher. Over 8 eV ε₁ often grazes zero, so the plasmon can be many eV wide, and another zero could have counted. Its energy hasn't been tested against measurement.", "The remaining notes are on the crystal's structure and ground state.", "r²SCAN can give a metal moments that are too large, or that the real one lacks, and can choose the wrong order."], "structure": {"cell": {"a": 7.342, "c": 3.497}, "sites": [["Mg", "3f", 0.2547, 0, 0], ["Zr", "3g", 0.5927, 0, 0.5], ["Cu", "1b", 0, 0, 0.5], ["Cu", "2c", "1/3", "2/3", 0]], "relaxed_in": "r²SCAN", "starting_structure": "a calculated one from the Alexandria database"}, "values": {"unscreened_plasma_energy_of_free_electrons_eV": 2.5, "least_unscreened_plasma_energy_over_polarisations_eV": 2.03, "polarisation_of_plasmon_and_onset": "along c", "lowest_plasmon_eV": 13.92, "interband_onset_eV": null, "reflectance_percent": {"450 nm": 55, "550 nm": 55, "633 nm": 63, "650 nm": 64}, "permittivity_at_633_nm": {"ε1": -8.6, "ε2": 17}, "interband_ε2": {"0.5 eV": 63, "0.75 eV": 55, "1 eV": 54, "1.25 eV": 37, "1.5 eV": 35, "2 eV": 16, "3 eV": 8.9, "5 eV": 7.4}, "plasmonic_quality_−ε1/ε2_at_633_nm": 0.51, "colour_CIELAB": {"L*": 80, "a*": 4, "b*": 1, "C*": 5}, "sunlight_absorbed_by_an_opaque_piece_percent": 38, "daylight_through_a_10_nm_film_percent": 28, "width_of_hyperbolic_range_eV": 0.0, "absorption_of_a_small_sphere_in_water_um2_per_um3": {"400 to 700 nm": 21, "700 to 1350 nm": 4.0}, "mean_interband_ε2_from_800_to_2500_nm": 47}, "ground_state": {"method": "r²SCAN", "program": "dft", "energy_above_hull_meV_per_atom": 78, "magnetic_order": "ferromagnetic"}, "notes_on_the_results": {"notes": ["The free electrons' plasma energy is 2.50 eV (2.0 across c and 3.2 along c). The plasmon is given for light polarised along c, where the crystal conducts best. That polarisation's ε₁ first rises through zero at 0.53 eV, but with an ε₂ of 59 that is too damped to count as a plasmon. The lowest zero that is sharp, or has little loss, is the plasmon at 13.92 eV.", "Up to 8 eV, the mean ε₂ of the transitions between bands has a local peak of 7.3 at 6.6 eV. For light polarised along c, the ε₂ of the transitions between bands is already over 1 at 0.3 eV, the lowest energy that is looked at, so no onset is given. A clear window, in which it stays under 1 just above the plasmon, is looked for only where the plasmon lies under 5 eV.", "At 633 nm, depending on the polarisation, it reflects 65% across c and 59% along c, a contrast of 7 points by the unrounded values.", "The absorption of a small sphere of it in water has no strong, clear peak between 0.5 and 5 eV, but rises to 68 μm² per μm³ by 5 eV. The sphere's plasmon needs ε₁ near −3.5 and a small ε₂.", "From 0.3 eV, the lowest energy that is looked at, to 0.53 eV, ε₁ is negative for one polarisation and positive for another, and that is the widest of several such stretches. But to count as hyperbolic it has to be larger in size than ε₂ in both, and no such range is 0.05 eV wide. Within that stretch it comes nearest at 0.30 eV, where ε is 41 + 93i across c and −35 + 101i along c."]}, "run_times": {"this_property": ["r²SCAN single point with independent-particle optics (9 atoms, 672 k-points, 127 bands, k·p interpolation between the k-points, spin-polarised): 7.4 min on 4 vCPUs (Intel Xeon)."]}}